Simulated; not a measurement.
{"formula": "NiRu2Ga3", "space_group": "P4/mmm", "property": "relaxed structure and formation energy", "method": {"name": "r²SCAN", "program": "dft", "known_error": "On alloys and other crystals with few anions or none in our tests, it missed measured formation enthalpies by 0.05 eV per atom and volumes by 1.5% on average. Its competing phases and elements may have used any of our builds. Put on one zero, their energies agreed within 0.13 meV per atom in nine of ten, but about one magnetic run in fifty ended in another state."}, "notes": ["A learned potential took the relaxation's first steps, and DFT finished it. No distortion of lower symmetry was looked for, except any that an order of spins or orbitals brings, so the crystal may be unstable against one.", "The hull is built from a list of measured and predicted phases of these elements, in the same method. Most of those were relaxed by a learned potential and then loosely by DFT, which in a few left the potential's cell as it was.", "In our tests the cohesive energies of 22 transition metals missed by 0.4 eV per atom on average, and a compound carries its elements' errors in proportion.", "The states at the Fermi level are averaged over about 0.1 eV.", "A label such as Ga1 counts that element's sites, in the structure's order.", "The formation energy is relative to ferromagnetic fcc Ni, hcp Ru and α-Ga."], "values": {"formation_energy_eV_per_atom": -0.363, "energy_above_hull_meV_per_atom": 44, "cohesive_energy_eV_per_atom": 4.66, "band_gap_eV": 0.0, "states_at_fermi_level_per_eV_per_atom": 0.47, "unenhanced_sommerfeld_coefficient_mJ_per_K2_per_mol_of_atoms": 1.12, "density_g_per_cm3": 9.99, "volume_Å3_per_atom": 13.02, "magnetic_order": "none", "dimensions_of_bonding": 3, "is_polar": false, "nearest_neighbours_Å": {"Ni–Ga": 2.54, "Ru–Ga": 2.55}, "neighbours": {"Ni": "8 Ga at 2.54 Å and 2 Ru at 2.81 Å", "Ru": "8 Ga (4 at 2.55 and 4 at 2.61 Å), 1 Ni at 2.81 Å and 5 Ru (4 at 3.00 and 1 at 3.04 Å)", "Ga1": "8 Ru at 2.61 Å and 6 Ga (2 at 2.93 and 4 at 3.00 Å)", "Ga2": "4 Ni at 2.54 Å, 4 Ru at 2.55 Å and 6 Ga (1 at 2.80, 1 at 2.93 and 4 at 3.00 Å)"}, "shortest_distances_of_other_pairs_Å": {"Ni–Ni": 3.0}, "lowest_mixture_of_other_formulas": [{"formula": "NiRu3Ga4", "space_group": "Pmmm", "share_of_atoms": 0.667, "formation_energy_eV_per_atom": -0.385, "structure_is_from": "Alexandria"}, {"formula": "NiRuGa2", "space_group": "P4/mmm", "share_of_atoms": 0.333, "formation_energy_eV_per_atom": -0.397, "structure_is_from": "OQMD"}], "energy_above_that_mixture_meV_per_atom": 25}, "structure": {"cell": {"a": 3.002, "c": 8.669}, "sites": [["Ni", "1a", 0, 0, 0], ["Ru", "2g", 0, 0, 0.3245], ["Ga", "1d", 0.5, 0.5, 0.5], ["Ga", "2h", 0.5, 0.5, 0.1618]], "relaxed_in": "r²SCAN", "before_relaxation": {"source": "a calculated one from the Alexandria database", "space_group": "P4/mmm", "cell": {"a": 3.036, "c": 8.784}, "sites": [["Ni", "1a", 0, 0, 0], ["Ru", "2g", 0, 0, 0.3246], ["Ga", "1d", 0.5, 0.5, 0.5], ["Ga", "2h", 0.5, 0.5, 0.1623]]}}, "notes_on_the_results": {"notes": ["The crystal lies 44 meV per atom above another structure of this formula, one built by analogy with a form of LiRu₂Ga₃, in space group Cmmm. That structure has a formation energy of −0.408 eV per atom and 13.0 Å³ per atom, and is listed with 6 atoms in its primitive cell. On its own mesh of k-points, that structure's gap is zero in r²SCAN.", "No lower state came from starting with parallel or opposed spins."]}, "run_times": {"relaxation_and_ground_state": ["The learned potential PET-OMat, first guess at the structure, which DFT may not use (6 atoms): 9 s on 4 vCPUs (AMD EPYC).", "r²SCAN single point, 12 runs: from 6 s (6 atoms, 392 k-points, light settings) to 28 s (12 atoms, 200 k-points, spin-polarised, light settings) on 4 vCPUs (AMD EPYC), summing to 2.4 min.", "r²SCAN relaxation (6 atoms, 432 k-points, 5 steps): 14 s on 4 vCPUs (AMD EPYC).", "r²SCAN relaxation (6 atoms, 1,152 k-points, 4 steps): 7 s on 16 vCPUs (AMD EPYC).", "r²SCAN single point with band energies (6 atoms, 588 k-points, bands at 256 k-points): 12 s on 4 vCPUs (AMD EPYC).", "Together these used 14 vCPU-minutes."]}}